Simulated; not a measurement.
{"formula": "Co2AsP", "space_group": "Pmn2_1", "property": "electric field gradients and quadrupole couplings", "method": {"name": "r²SCAN", "program": "dft", "known_error": "In our tests on 74 crystals, none a known magnet or with a U, 83 quadrupole couplings lay typically 10% from the measured ones, but small ones can be far off, and in four salts with nearly degenerate d orbitals Fe's Mössbauer splittings were mostly 1.6 to 3 times too large."}, "notes": ["The gradients are for atoms at rest. Vzz is the tensor's principal value of largest size. A coupling is the size of eQVzz/h, for the isotope's tabulated quadrupole moment Q (Stone, IAEA, INDC(NDS)-0833, 2021). A site's number counts its element's sites in the structure's order.", "The gradients are those of the magnetic state, whose order, uneven filling of the orbitals or slight distortion can give a site a gradient or an asymmetry that the structure's symmetry forbids. Where it makes a site's atoms differ, the largest is given. An NQR line leaves out the hyperfine field of that order, which would split it.", "The remaining notes are on the crystal's structure and ground state.", "r²SCAN puts the magnetic metals Cr, Fe and Co too low in energy beside many of their compounds, so one that has been made can seem unstable, most of all where that element is among its competing phases."], "caution": "Some of these results are doubtful; see the notes after them.", "structure": {"cell": {"a": 3.345, "b": 5.152, "c": 5.684}, "sites": [["Co", "2a", 0, 0.2386, 0], ["Co", "2a", 0, 0.7635, 0.0959], ["As", "2a", 0, 0.5524, 0.7151], ["P", "2a", 0, 0.0501, 0.3827]], "relaxed_in": "r²SCAN", "starting_structure": "a calculated one from the Open Quantum Materials Database"}, "values": {"sites": {"Co1": {"Vzz_1e21_V_per_m2": 0.92, "asymmetry": 0.65, "isotope": "59Co", "quadrupole_coupling_size_MHz": 9.36, "highest_NQR_line_MHz": 1.92}, "Co2": {"Vzz_1e21_V_per_m2": -0.49, "asymmetry": 0.51, "isotope": "59Co", "quadrupole_coupling_size_MHz": 5.02, "highest_NQR_line_MHz": 1.05}, "As": {"Vzz_1e21_V_per_m2": 10.2, "asymmetry": 0.96, "Vzz_axis": "at 86° to its shortest bond (to Co)", "isotope": "75As", "quadrupole_coupling_size_MHz": 76.8, "highest_NQR_line_MHz": 43.9}, "P": {"Vzz_1e21_V_per_m2": 4.61, "asymmetry": 0.67}}}, "ground_state": {"method": "r²SCAN", "program": "dft", "energy_above_hull_meV_per_atom": 76, "magnetic_order": "ferromagnetic"}, "notes_on_the_results": {"notes": ["By Löwdin's projections, As's p orbital along the axis of Vzz holds 1.13 electrons, and the two across it 1.23 each on average. These counts move charge from anions to cations, so they compare only between sites with like neighbours, and to about 0.03 electron. In our tests an imbalance of under 0.2 electron followed the gradient poorly.", "At Co1, Co2 and P, a coarser mesh of k-points may change the gradient by up to a quarter, or by 0.04 × 10²¹ V/m² where it is small.", "Where the asymmetry is near 1, Vzz's sign and axis say little.", "The remaining notes are on the crystal's structure and ground state.", "DFT often gives a metal weak moments that the real one lacks, so this one's may not be real."]}, "run_times": {"this_property": ["r²SCAN single point with electric field gradients, 2 runs (8 atoms, spin-polarised): 2.1 min (1,872 k-points) and 2.9 min (3,740 k-points) on 16 vCPUs (Intel Xeon).", "r²SCAN single point (8 atoms, 1,024 k-points, spin-polarised): 47 s on 16 vCPUs (AMD EPYC).", "Together these used 93 vCPU-minutes."]}}